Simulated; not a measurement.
{"formula": "Sr6YSc(BO3)6", "space_group": "R-3", "property": "surface energy and band edges", "of": {"face": "(1 0 -1 1)", "terminations": ["Sr, with 2 O at 0.20 Å beneath it as cut", "O, with B at 0.21 Å beneath it as cut"]}, "method": {"name": "r²SCAN on a slab", "program": "dft"}, "notes": ["The cut breaks 13.9 Sr–O (2.52 to 2.95 Å), 3.5 Y–O (2.28 Å) and 1.7 B–O (1.39 Å) bonds per nm², for the two new faces together.", "The slab's two sides differ, so its energy and stress are their means, and any pair of numbers is in the order of the terminations.", "The slab is bare and stoichiometric. A learned potential (PET-OMat) chose its cut.", "The remaining notes are on the crystal's structure and ground state.", "The gap in r²SCAN is typically 20 to 30% too narrow, by our tests."], "caution": "Some of these results are doubtful; see the notes after them.", "structure": {"cell": {"a": 12.253, "c": 9.268}, "sites": [["Sr", "18f", 0.0428, 0.4697, 0.3093], ["Y", "3a", 0, 0, 0], ["Sc", "3b", 0, 0, 0.5], ["B", "18f", 0.0574, 0.1968, 0.2385], ["O", "18f", 0.0022, 0.2626, 0.1901], ["O", "18f", 0.0381, 0.8739, 0.147], ["O", "18f", 0.0499, 0.1641, 0.3829]], "relaxed_in": "r²SCAN", "starting_structure": "a measured one from the Crystallography Open Database", "slab": {"atoms": 96, "thickness_A": 20.9, "surface_cell": {"a": 7.72, "b": 7.72, "gamma": 105.1}}}, "values": {"mean_surface_energy_J_per_m2": null, "ionisation_energy_eV": null, "electron_affinity_eV": null}, "ground_state": {"method": "r²SCAN", "program": "dft", "energy_above_hull_meV_per_atom": 0, "magnetic_order": "none"}, "notes_on_the_results": {"notes": ["As cut, the slab has an electric field inside, from a polar cut or from charge that passes between its sides, and it wasn't relaxed. Another termination of this face needn't have one. Such a field tilts a slab's levels, and makes its energy depend on its thickness. So its figures are unreliable, and none is given as a value."], "on_the_method": {"known_error": "None applies, since it gives no value."}}, "run_times": {"this_property": ["The learned potential PET-OMat, first guess at the structure, which DFT may not use (32 atoms): 12 s on 4 vCPUs (AMD EPYC).", "The learned potential PET-OMat, screening and relaxations of candidate slabs, 6 runs: from 10 s (at most 128 atoms) to 16 min (at most 128 atoms, 12 faces) on 16 vCPUs, summing to 47 min.", "r²SCAN relaxation in a fixed cell, 5 runs (cell with vacuum): from 35 s (64 atoms, 6 k-points, 7 steps) to 4.4 min (192 atoms, 6 k-points, 9 steps) on 16 vCPUs (AMD EPYC), summing to 12 min.", "r²SCAN single point, 10 runs: from 19 s (64 atoms, 24 k-points) to 3.9 min (96 atoms, 49 k-points, cell with vacuum) on 16 vCPUs (AMD EPYC), summing to 13 min.", "r²SCAN single point, 3 runs (32 atoms): from 23 s (30 k-points) to 24 s (36 k-points) on 4 vCPUs (AMD EPYC), summing to 71 s.", "r²SCAN single point with band energies, 2 runs (cell with vacuum): 5.1 min (192 atoms, 6 k-points, bands at 17 k-points) and 5.5 min (256 atoms, 3 k-points, bands at 11 k-points) on 16 vCPUs (AMD EPYC).", "r²SCAN single point with band energies (32 atoms, 3×3×3 k-mesh, bands at 1 k-point): 10 s on 4 vCPUs (AMD EPYC).", "HSE06 single point with band energies (32 atoms, 3×3×3 k-mesh, bands at 1 k-point): 22 s on 16 vCPUs (AMD EPYC).", "HSE06 single point (128 atoms, 2 k-points, cell with vacuum): 2.7 min on 16 vCPUs (AMD EPYC).", "Together these used 23 vCPU-hours.", "These runs were for 4 cuts of its faces together."]}}